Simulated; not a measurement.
{"formula": "CuSc5Se4", "space_group": "I4/m", "property": "plasma frequency and Fermi velocity", "method": {"name": "r²SCAN", "program": "The DFT code and BoltzTraP2 26.3.1", "known_error": "In our tests on 28 metals, its plasma frequencies missed the measured ones by 13% in the median and were mostly too high, most of all in the magnets Fe and FeSn, at 1.7 and 2.6 times the measured."}, "notes": ["BoltzTraP2 interpolated the bands from 395 irreducible k-points. The sums over the Fermi surface are at 300 K, without spin–orbit coupling. The plasma frequency is Drude's, unscreened. All electrons are taken to have one mean free path λ, which isn't calculated. Correlations that make electrons heavier are left out.", "The remaining notes are on the crystal's structure and ground state.", "r²SCAN puts Cu's and Ag's filled d levels too high, so such a compound's gap is typically 0.6 to 1.1 eV too narrow, and can close."], "structure": {"cell": {"a": 8.592, "c": 5.46}, "sites": [["Cu", "2a", 0, 0, 0], ["Sc", "2b", 0, 0, 0.5], ["Sc", "8h", 0.0956, 0.2842, 0], ["Se", "8h", 0.1964, 0.5945, 0]], "relaxed_in": "r²SCAN", "starting_structure": "a calculated one from the Alexandria database"}, "values": {"plasma_frequency_eV": 1.95, "rms_fermi_velocity_1e5_m_per_s": 3.09, "resistivity_times_mean_free_path_1e-16_ohm_m2": 42.4, "lowest_plasma_frequency_eV": 1.61, "highest_plasma_frequency_eV": 2.1, "resistivity_times_mean_free_path_along_best_axis_1e-16_ohm_m2": 37.8, "resistivity_times_mean_free_path_along_worst_axis_1e-16_ohm_m2": 55.8}, "ground_state": {"method": "r²SCAN", "program": "dft", "energy_above_hull_meV_per_atom": 28, "magnetic_order": "none"}, "notes_on_the_results": {"notes": ["The plasma frequency is 2.10 eV in the ab plane and 1.61 along c, with a root mean square of 1.95. On their own k-mesh, these sums have 0.31 states per eV and atom at the Fermi level.", "The resistivity times λ is 37.8 × 10⁻¹⁶ Ω m² in the ab plane and 55.8 along c, with a harmonic mean of 42.4."]}, "run_times": {"this_property": ["r²SCAN single point with band energies (10 atoms, 256 k-points, bands at 56 k-points): 19 s on 4 vCPUs (AMD EPYC).", "r²SCAN single point with band energies, 4 runs (10 atoms, 256 k-points): from 14 s (bands at 168 k-points) to 20 s (bands at 320 k-points) on 16 vCPUs (AMD EPYC), summing to 68 s.", "BoltzTraP2, band interpolation and Boltzmann transport, 3 runs (10 atoms, 7 bands): from 4 s (56 irreducible k-points) to 6 s (395 irreducible k-points) on 4 vCPUs (AMD EPYC), summing to 14 s.", "Together these used 20 vCPU-minutes."]}}